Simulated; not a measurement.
{"material": "Ru(0001) on C-ended WC(0001) (tungsten carbide structure)", "family": "metal films on conducting carbides and nitrides", "design": {"metal": "Ru(0001)", "substrate": "WC(0001):C"}, "interface": "Ru(0001) on C-ended WC(0001) (tungsten carbide structure)", "metal_structure": "hcp", "model": "A clean film on a clean face, at 0 K. It is strained to a common cell with at least six of its atoms to a layer, and never to a smaller one or a multiple of that, even where the two lattices match, so it usually meets the face at many different sites. The work of adhesion is the work to part them, or twice the metal's surface energy if that is less. The contact angle follows from it by the Young–Dupré equation.", "method": "r²SCAN+rVV10 with PAW at 450 eV, in the DFT code. The learned potential PET-MAD searched for the face's reconstruction and the film's placing, and DFT relaxed the lowest that it found, with the ceramic's lower half held and the film's outer layers rigid. There is no dipole correction. Each material's crystal and surface energy, and an insulator's band edges, were calculated once beforehand, and aren't among this design's timed runs.", "check_against_measurements": {"summary": "The work of adhesion was compared with published wetting, mostly read at second hand (Samsonov 1980, Xiao 1996, Nicholas 1998, Frage 2002, and others). Nearly all is of liquid drops, whose works were divided by 0.78, the median ratio of the liquids' measured tensions to the calculated surface energies. Only six pairs on these crystals were scored, too few for a verdict. Changes between Ag, Cu, Co and Ni on TiN were 0.89 J/m² off, against 1.68 for predicting none. The one change of substrate was 2.7 J/m² off, against a single doubtful angle for Co on ZrN, so the least change is supported only for a change of metal. On TiN and TiC, Ag, Cu, Co and Sn came out 0.5 to 1.2 J/m² too high. Pairs that reacted in the laboratory or were disputed were left out, though some are allowed here, such as Co on TiC. The angle was not scored, and the height is unchecked. Those six are all on the rock salt structure. Two that were found later, Cu on Mo₂C and Ag on Ti₂SnC, were missed by 0.1 and 0.2 J/m². The second was calculated to wet fully, so its value is just twice silver's surface energy. The other structures are unchecked, as are films of Sb, Bi and compounds.", "properties": {"work of adhesion": {"bar": "missed, with an error in a change of 1.30 J/m² where at most 0.45 was allowed, on 4 independent changes where 8 were needed", "least_change_taken_as_resolved": "1.5 J/m²"}}}, "work_of_adhesion_J_per_m2": 6.41, "work_to_part_J_per_m2": 6.41, "work_to_part_before_sides_relax_J_per_m2": 7.86, "work_to_part_by_PET_MAD_J_per_m2": 6.1, "contact_angle_degrees": 13, "metal_surface_energy_J_per_m2": 3.24, "ceramic_surface_energy_mean_of_both_faces_J_per_m2": 5.39, "first_layer_above_highest_ceramic_atom_angstrom": 1.48, "first_layer_to_nearest_ceramic_atom": {"Ru–W": {"least_angstrom": 2.81, "mean_angstrom": 3.03}, "Ru–C": {"least_angstrom": 1.92, "mean_angstrom": 2.01}}, "area_angstrom2": 73.2, "film_principal_strains": [0.0376, -0.0662], "angle_as_laid_between_film_shortest_in_plane_bond_and_face_shortest_repeat_degrees": 27.5, "k_mesh": [5, 2, 1], "structure_relaxed_by_PET_MAD": {"cell_angstrom": [[-0.0, 5.035, 0.0], [-14.533, 0.0, 0.0], [0.0, 0.0, 26.056]], "elements": ["W", "W", "W", "W", "W", "W", "W", "W", "W", "W", "C", "C", "C", "C", "C", "C", "C", "C", "C", "C", "W", "W", "W", "W", "W", "W", "W", "W", "W", "W", "C", "C", "C", "C", "C", "C", "C", "C", "C", "C", "W", "W", "W", "W", "W", "W", "W", "W", "W", "W", "C", "C", "C", "C", "C", "C", "C", "C", "C", "C", "Ru", "Ru", "Ru", "Ru", "Ru", "Ru", "Ru", "Ru", "Ru", "Ru", "Ru", "Ru", "Ru", "Ru", "Ru", "Ru", "Ru", "Ru", "Ru", "Ru", "Ru", "Ru", "Ru", "Ru", "Ru", "Ru", "Ru", "Ru", "Ru", "Ru", "Ru", "Ru", "Ru", "Ru", "Ru", "Ru", "Ru", "Ru", "Ru", "Ru", "Ru", "Ru", "Ru", "Ru", "Ru", "Ru", "Ru", "Ru"], "positions_angstrom": [[-11.627, 5.034, 5.5], [-13.08, 2.517, 5.5], [-8.72, 5.034, 5.5], [-10.174, 2.517, 5.5], [-5.814, 5.034, 5.5], [-7.267, 2.517, 5.5], [-2.907, 5.034, 5.5], [-4.36, 2.517, 5.5], [-0.0, 5.034, 5.5], [-1.454, 2.517, 5.5], [-11.627, 1.678, 6.859], [-13.08, 4.195, 6.859], [-8.72, 1.678, 6.859], [-10.174, 4.195, 6.859], [-5.814, 1.678, 6.859], [-7.267, 4.195, 6.859], [-2.907, 1.678, 6.859], [-4.36, 4.195, 6.859], [-0.0, 1.678, 6.859], [-1.454, 4.195, 6.859], [-11.627, 0.0, 8.296], [-13.08, 2.517, 8.296], [-8.72, 0.0, 8.296], [-10.173, 2.517, 8.296], [-5.813, 0.0, 8.296], [-7.267, 2.517, 8.296], [-2.907, 0.0, 8.296], [-4.36, 2.517, 8.296], [0.0, 0.0, 8.296], [-1.453, 2.517, 8.296], [-11.625, 1.676, 9.72], [-13.079, 4.193, 9.717], [-8.722, 1.679, 9.701], [-10.172, 4.195, 9.709], [-5.817, 1.684, 9.701], [-7.256, 4.207, 9.703], [-2.909, 1.678, 9.704], [-4.357, 4.202, 9.706], [-0.0, 1.676, 9.712], [-1.454, 4.187, 9.709], [-11.637, 5.044, 11.176], [-13.061, 2.52, 11.176], [-8.689, 5.038, 11.155], [-10.16, 2.497, 11.175], [-5.793, 5.051, 11.177], [-7.278, 2.545, 11.124], [-2.902, 5.037, 11.137], [-4.381, 2.524, 11.151], [-0.012, 5.006, 11.169], [-1.481, 2.508, 11.166], [-11.582, 1.688, 12.607], [-13.099, 4.191, 12.56], [-8.633, 1.67, 12.538], [-10.146, 4.197, 12.348], [-5.916, 1.75, 12.442], [-7.188, 4.196, 12.491], [-3.012, 1.645, 12.499], [-4.285, 4.202, 12.461], [-0.0, 1.664, 12.352], [-1.511, 4.174, 12.558], [-12.473, 2.875, 14.102], [-12.22, 5.384, 14.058], [-14.649, 4.248, 14.049], [-16.873, 2.785, 14.035], [-14.727, 6.687, 14.275], [-17.351, 5.22, 13.92], [-19.861, 4.447, 14.129], [-21.876, 2.726, 13.899], [-19.282, 6.917, 13.994], [-22.328, 5.317, 14.075], [-24.55, 4.165, 14.271], [-24.515, 6.765, 14.065], [-11.553, 4.154, 16.278], [-11.51, 6.685, 16.308], [-13.872, 5.428, 16.297], [-16.311, 4.18, 16.28], [-13.937, 2.934, 16.292], [-16.398, 6.671, 16.293], [-18.77, 5.493, 16.22], [-21.28, 4.135, 16.273], [-18.738, 2.995, 16.229], [-21.169, 6.647, 16.178], [-23.66, 5.442, 16.296], [-23.577, 2.894, 16.28], [-12.356, 2.914, 18.428], [-12.356, 5.431, 18.428], [-14.778, 4.172, 18.428], [-17.2, 2.914, 18.428], [-14.778, 6.69, 18.428], [-17.2, 5.431, 18.428], [-19.622, 4.172, 18.428], [-22.044, 2.914, 18.428], [-19.622, 6.69, 18.428], [-22.044, 5.431, 18.428], [-24.467, 4.172, 18.428], [-24.467, 6.69, 18.428], [-11.548, 4.172, 20.556], [-11.548, 6.69, 20.556], [-13.97, 5.431, 20.556], [-16.393, 4.172, 20.556], [-13.97, 2.914, 20.556], [-16.393, 6.69, 20.556], [-18.815, 5.431, 20.556], [-21.237, 4.172, 20.556], [-18.815, 2.914, 20.556], [-21.237, 6.69, 20.556], [-23.659, 5.431, 20.556], [-23.659, 2.914, 20.556]]}, "structure_relaxed_by_DFT": {"cell_angstrom": [[-0.0, 5.035, 0.0], [-14.533, 0.0, 0.0], [0.0, 0.0, 26.056]], "elements": ["W", "W", "W", "W", "W", "W", "W", "W", "W", "W", "C", "C", "C", "C", "C", "C", "C", "C", "C", "C", "W", "W", "W", "W", "W", "W", "W", "W", "W", "W", "C", "C", "C", "C", "C", "C", "C", "C", "C", "C", "W", "W", "W", "W", "W", "W", "W", "W", "W", "W", "C", "C", "C", "C", "C", "C", "C", "C", "C", "C", "Ru", "Ru", "Ru", "Ru", "Ru", "Ru", "Ru", "Ru", "Ru", "Ru", "Ru", "Ru", "Ru", "Ru", "Ru", "Ru", "Ru", "Ru", "Ru", "Ru", "Ru", "Ru", "Ru", "Ru", "Ru", "Ru", "Ru", "Ru", "Ru", "Ru", "Ru", "Ru", "Ru", "Ru", "Ru", "Ru", "Ru", "Ru", "Ru", "Ru", "Ru", "Ru", "Ru", "Ru", "Ru", "Ru", "Ru", "Ru"], "positions_angstrom": [[-11.627, 5.034, 5.5], [-13.08, 2.517, 5.5], [-8.72, 5.034, 5.5], [-10.174, 2.517, 5.5], [-5.814, 5.034, 5.5], [-7.267, 2.517, 5.5], [-2.907, 5.034, 5.5], [-4.36, 2.517, 5.5], [-0.0, 5.034, 5.5], [-1.454, 2.517, 5.5], [-11.627, 1.678, 6.859], [-13.08, 4.195, 6.859], [-8.72, 1.678, 6.859], [-10.174, 4.195, 6.859], [-5.814, 1.678, 6.859], [-7.267, 4.195, 6.859], [-2.907, 1.678, 6.859], [-4.36, 4.195, 6.859], [-0.0, 1.678, 6.859], [-1.454, 4.195, 6.859], [-11.627, 0.0, 8.296], [-13.08, 2.517, 8.296], [-8.72, 0.0, 8.296], [-10.173, 2.517, 8.296], [-5.813, 0.0, 8.296], [-7.267, 2.517, 8.296], [-2.907, 0.0, 8.296], [-4.36, 2.517, 8.296], [0.0, 0.0, 8.296], [-1.453, 2.517, 8.296], [-11.625, 1.674, 9.698], [-13.081, 4.189, 9.697], [-8.72, 1.678, 9.684], [-10.177, 4.191, 9.69], [-5.822, 1.683, 9.679], [-7.261, 4.204, 9.68], [-2.909, 1.678, 9.683], [-4.354, 4.199, 9.684], [0.002, 1.674, 9.693], [-1.454, 4.192, 9.688], [-11.639, 5.035, 11.149], [-13.062, 2.509, 11.155], [-8.703, 5.035, 11.149], [-10.162, 2.492, 11.153], [-5.798, 5.051, 11.157], [-7.283, 2.548, 11.109], [-2.891, 5.047, 11.123], [-4.381, 2.526, 11.144], [-0.015, 5.006, 11.15], [-1.471, 2.513, 11.152], [-11.578, 1.665, 12.546], [-13.097, 4.177, 12.512], [-8.628, 1.679, 12.506], [-10.165, 4.182, 12.305], [-5.901, 1.749, 12.382], [-7.218, 4.202, 12.431], [-2.968, 1.664, 12.436], [-4.306, 4.225, 12.374], [-0.003, 1.657, 12.313], [-1.523, 4.182, 12.531], [-12.482, 2.842, 14.028], [-12.203, 5.333, 14.002], [-14.637, 4.195, 13.984], [-16.974, 2.822, 14.002], [-14.761, 6.662, 14.222], [-17.275, 5.309, 13.94], [-19.752, 4.279, 14.082], [-21.924, 2.789, 13.908], [-19.357, 6.772, 13.977], [-22.25, 5.352, 13.993], [-24.473, 4.131, 14.209], [-24.498, 6.7, 14.012], [-11.52, 4.116, 16.205], [-11.498, 6.641, 16.279], [-13.863, 5.38, 16.219], [-16.308, 4.134, 16.262], [-13.925, 2.89, 16.235], [-16.404, 6.642, 16.218], [-18.772, 5.418, 16.199], [-21.24, 4.123, 16.259], [-18.72, 2.916, 16.157], [-21.144, 6.638, 16.136], [-23.612, 5.407, 16.23], [-23.564, 2.853, 16.228], [-12.347, 2.873, 18.348], [-12.347, 5.39, 18.348], [-14.77, 4.132, 18.348], [-17.192, 2.873, 18.348], [-14.77, 6.649, 18.348], [-17.192, 5.39, 18.348], [-19.614, 4.132, 18.348], [-22.036, 2.873, 18.348], [-19.614, 6.649, 18.348], [-22.036, 5.39, 18.348], [-24.459, 4.132, 18.348], [-24.459, 6.649, 18.348], [-11.54, 4.132, 20.476], [-11.54, 6.649, 20.476], [-13.962, 5.39, 20.476], [-16.384, 4.132, 20.476], [-13.962, 2.873, 20.476], [-16.384, 6.649, 20.476], [-18.807, 5.39, 20.476], [-21.229, 4.132, 20.476], [-18.807, 2.873, 20.476], [-21.229, 6.649, 20.476], [-23.651, 5.39, 20.476], [-23.651, 2.873, 20.476]]}, "notes_on_the_results": {"warnings": ["The ceramic's highest atom, from which the height is taken, is one C that stands 0.27 Å higher than the top of the bare face. It needn't have risen alone."]}, "run_times": ["search of a film's placings with PET-MAD (108 atoms): 102 s on 16 vCPUs (AMD EPYC).", "r²SCAN+rVV10 relaxation of a slab, 5 runs (48 to 108 atoms): 34 to 432 s each on 16 vCPUs (AMD EPYC, Intel Xeon)."]}